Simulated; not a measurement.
{"formula": "Cu2Te2O5Br2", "space_group": "P-4", "property": "refractive index and optical absorption", "method": {"name": "r²SCAN by independent particles, moved to HSE06's gap, without excitons, local fields, phonons or spin–orbit coupling", "program": "dft", "known_error": "We have no test on magnets, and in our tests on 54 other crystals with direct gaps over 1.2 eV, it missed the refractive index measured below the gap by 3% on average."}, "notes": ["The onsets share the error of HSE06's gap. In our tests on nine magnetic oxides of copper, HSE06's gap was always wider than the measured one, by 1.4 eV on average.", "The remaining notes are on the crystal's structure and ground state.", "r²SCAN can choose the wrong magnetic order, or give one to a crystal that really has none."], "caution": "Some of these results are doubtful; see the notes after them.", "structure": {"cell": {"a": 7.913, "c": 6.365}, "sites": [["Cu", "4h", 0.0329, 0.2205, 0.1522], ["Te", "4h", 0.1352, 0.3181, 0.6345], ["Br", "4h", 0.2613, 0.4145, 0.1806], ["O", "2g", 0, 0.5, 0.7517], ["O", "4h", 0.0334, 0.7456, 0.441], ["O", "4h", 0.065, 0.1688, 0.8557]], "relaxed_in": "r²SCAN", "starting_structure": "a measured one from the Crystallography Open Database"}, "values": {"refractive_index_at_long_wavelengths": 2.09, "electronic_permittivity": 4.38, "refractive_index_at_589_nm": 2.19, "refractive_index_at_589_nm_by_polarisation": {"across c": 2.14, "along c": 2.29}, "birefringence_at_long_wavelengths": 0.132, "birefringence_at_589_nm": 0.149, "abbe_number": 12, "onset_of_direct_absorption_at_1_per_μm_eV": 2.93, "onset_above_band_gap_eV": 0.12, "onset_of_direct_absorption_at_10_per_μm_eV": 3.1, "direct_absorption_at_589_nm_per_μm": 0, "efficiency_of_an_ideal_solar_cell_0.5_μm_thick_by_direct_absorption_percent": 5.3}, "ground_state": {"method": "r²SCAN", "program": "dft", "energy_above_hull_meV_per_atom": 0, "magnetic_order": "antiferromagnetic"}, "notes_on_the_results": {"notes": ["Every transition is moved up by 1.56 eV, which makes the least direct gap 2.86 eV, as in HSE06. The band gap in HSE06 is 2.81 eV, and without phonons nothing is absorbed between the two.", "The transition across r²SCAN's least direct gap is forbidden or nearly so: its Kane energy 2|p|²/m is under 0.01 eV. The first transition at that point whose mean Kane energy is 1 eV or more lies 2.59 eV higher.", "The polarisations' onsets lie close together: their spread, from where one reaches 1 per μm to where all do, is 0.05 eV.", "Up to 10 eV, the mean ε₂, smoothed, has peaks of 1.6 at 3.2 eV, 4.5 at 5.4 eV, 4.6 at 6.6 eV and 3.4 at 8.7 eV.", "Sunlight (AM1.5G) offers 3.0 mA/cm² above the band gap of 2.81 eV, of which a film 500 nm thick on a mirror, with no reflection at its front, absorbs 2.3. With only the radiative loss of a perfect absorber with that gap, a film's efficiency would be 5.3%. That is as uncertain as the absorption near the edge.", "The shift exceeds the gap that it corrects, so the strength of the absorption near the edge is uncertain. Where that absorption is strong, the index is uncertain too, even at long wavelengths. In a magnet one shift for all transitions is crude, and those within an ion's own shell, which colour many such crystals, are missing. Local fields, which are strong in a molecule or a molecular ion, would lower the index most along its bonds, and can halve the birefringence. If p, d or f levels of Te form a band edge, spin–orbit coupling mixes them, which can brighten a weak or forbidden transition, though not one that parity forbids.", "The order of its spins splits polarisations that the given structure makes alike, so the spread of the onsets is unsure, and the birefringence may owe something to that order.", "The remaining notes are on the crystal's structure and ground state.", "Without a U, the gap in r²SCAN of a compound with moments on an open d shell can be several times too narrow."]}, "run_times": {"this_property": ["HSE06 single point with band energies (44 atoms, 8 k-points, bands at 5 k-points, spin-polarised): 4.2 min on 32 vCPUs (AMD EPYC).", "r²SCAN single point with independent-particle optics, 2 runs (44 atoms, 64 k-points, spin-polarised): 5.3 min (1 k-point for the optics, 60 empty bands) and 80 min (157 empty bands) on 16 vCPUs (AMD EPYC).", "Together these used 25 vCPU-hours."]}}